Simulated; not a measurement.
{"formula": "ZnC2H6", "space_group": "P2_1/c", "property": "relaxed structure and formation energy", "method": {"name": "r²SCAN+rVV10", "program": "dft", "known_error": "On molecular and organic crystals with hydrogen in our tests, none with a Hubbard U, it put 14 formation energies 0.1 eV per atom below their measured enthalpies, and made volumes 5% too small, on average. Its competing phases and elements may have used any of our builds. Put on one zero, their energies agreed within 0.13 meV per atom in nine of ten, but about one magnetic run in fifty ended in another state."}, "notes": ["The hull is built from a list of measured and predicted phases of these elements, in the same method. Most of those were relaxed by a learned potential and then loosely by DFT, which in a few left the potential's cell as it was.", "The formation energy leaves out zero-point energy, which matters with so much hydrogen.", "The cohesive energy is relative to free atoms, and not to free molecules.", "An organic compound can lie far above the hull and still keep, since its bonds change only over high barriers.", "A label such as H1 counts that element's sites, in the structure's order.", "The formation energy is relative to hcp Zn, graphite and H₂ molecules.", "In a crystal of molecules, the gap in r²SCAN+rVV10 was typically 35 to 45% narrower than by G₀W₀ in our tests."], "values": {"formation_energy_eV_per_atom": -0.058, "energy_above_hull_meV_per_atom": 156, "cohesive_energy_eV_per_atom": 3.52, "band_gap_eV": 4.64, "gap_is_direct": false, "least_direct_gap_eV": 4.85, "density_g_per_cm3": 1.92, "volume_Å3_per_atom": 9.19, "magnetic_order": "none", "dimensions_of_bonding": 0, "is_polar": false, "nearest_neighbours_Å": {"C–H": 1.09, "Zn–C": 1.93}, "neighbours": {"Zn": "2 C at 1.93 Å (180° apart)", "C": "3 H at 1.09 Å and 1 Zn at 1.93 Å", "H1": "1 C at 1.09 Å", "H2": "1 C at 1.09 Å", "H3": "1 C at 1.09 Å"}, "shortest_distances_of_other_pairs_Å": {"Zn–Zn": 3.82}, "lowest_mixture_of_other_formulas": [{"formula": "CH4", "space_group": "I-43m", "share_of_atoms": 0.833, "formation_energy_eV_per_atom": -0.258, "structure_is_from": "the Materials Project"}, {"formula": "Zn", "share_of_atoms": 0.111}, {"formula": "C", "share_of_atoms": 0.056}], "energy_above_that_mixture_meV_per_atom": 156}, "structure": {"cell": {"a": 3.822, "b": 6.676, "c": 7.662, "beta": 122.2}, "sites": [["Zn", "2a", 0, 0, 0], ["C", "4e", 0.1254, 0.1962, 0.2103], ["H", "4e", 0.1408, 0.713, 0.2736], ["H", "4e", 0.1916, 0.1576, 0.6696], ["H", "4e", 0.3898, 0.1496, 0.3598]], "relaxed_in": "r²SCAN+rVV10", "before_relaxation": {"source": "a calculated one from the Materials Project", "space_group": "P2_1/c", "cell": {"a": 4.385, "b": 7.073, "c": 8.319, "beta": 121.65}, "sites": [["Zn", "2a", 0, 0, 0], ["C", "4e", 0.1498, 0.1938, 0.1926], ["H", "4e", 0.0668, 0.7228, 0.2809], ["H", "4e", 0.2145, 0.1738, 0.6472], ["H", "4e", 0.387, 0.1472, 0.3261]]}}, "notes_on_the_results": {"notes": ["DFT reaches this structure both by itself and after a learned potential has taken the relaxation's first steps. No distortion of lower symmetry was looked for, except any that an order of spins or orbitals brings, so the crystal may be unstable against one.", "The strongest bonds, judged by their lengths, form separate ZnC₂H₆ groups, and the shortest contact between those is H–H at 2.50 Å. Between atoms other than H it is Zn–C at 3.23 Å.", "No moments survive from a start with parallel spins.", "The band gap is indirect, from a point near k = (0.01, 0, −0.39) to a point near k = (0.5, 0.25, −1). The least direct gap lies at a point near k = (0.5, 0.21, −0.99). Here k is in the reciprocal axes of the conventional cell."]}, "run_times": {"relaxation_and_ground_state": ["r²SCAN+rVV10 single point (18 atoms, 54 k-points, spin-polarised): 8 s on 4 vCPUs (Intel Xeon).", "r²SCAN+rVV10 single point (18 atoms, 48 k-points, spin-polarised): 10 s on 16 vCPUs (Intel Xeon).", "r²SCAN+rVV10 relaxation, 4 runs (18 atoms): from 4 s (45 k-points, 2 steps) to 11 s (54 k-points, 11 steps) on 16 vCPUs, summing to 26 s.", "r²SCAN+rVV10 single point with band energies, 2 runs (18 atoms, 54 k-points): 3 s (bands at 127 k-points) and 6 s (bands at 49 k-points) on 16 vCPUs.", "r²SCAN+rVV10 single point with band energies (18 atoms, 54 k-points, bands at 15 k-points): 7 s on 4 vCPUs (Intel Xeon).", "Together these used 13 vCPU-minutes."]}}